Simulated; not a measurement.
{"formula": "KCaCuCl4", "space_group": "P2_1/m", "property": "electric field gradients and quadrupole couplings", "method": {"name": "r²SCAN+rVV10", "program": "dft", "known_error": "In our tests on 74 crystals, 83 quadrupole couplings of various elements lay typically 10% from the measured ones, and within 25% four times in five, though small ones can be far off."}, "notes": ["The gradients are for atoms at rest. Vzz is the tensor's principal value of largest size. A coupling is the size of eQVzz/h, for the isotope's tabulated quadrupole moment Q (Stone, IAEA, INDC(NDS)-0833, 2021). A site's number counts its element's sites in the structure's order.", "The remaining notes are on the crystal's structure and ground state.", "r²SCAN binds monovalent Cu in halides too weakly against divalent Cu and the metal, by 0.3 to 0.5 eV for each Cu atom in our tests against measurement. So it makes the real CuCl, CuBr and CuI unstable, and halides with less Cu too stable.", "r²SCAN+rVV10 puts Cu's and Ag's filled d levels too high, so such a compound's gap is typically 1 to 2 eV too narrow, and can close."], "caution": "Some of these results are doubtful; see the notes after them.", "values": {"sites": {"K": {"Vzz_1e21_V_per_m2": -1.37, "asymmetry": 0.39, "isotope": "39K", "quadrupole_coupling_size_MHz": 2.0, "highest_NQR_line_MHz": 1.02}, "Ca": {"Vzz_1e21_V_per_m2": 2.28, "asymmetry": 0.78, "isotope": "43Ca", "quadrupole_coupling_size_MHz": 2.25, "highest_NQR_line_MHz": 0.45}, "Cu": {"Vzz_1e21_V_per_m2": -0.74, "asymmetry": 0.9, "Vzz_axis": "towards a neighbouring Cl", "isotope": "63Cu", "quadrupole_coupling_size_MHz": 3.94, "highest_NQR_line_MHz": 2.22}, "Cl1": {"Vzz_1e21_V_per_m2": 5.77, "asymmetry": 0.23, "isotope": "35Cl", "quadrupole_coupling_size_MHz": 11.4, "highest_NQR_line_MHz": 5.76}, "Cl2": {"Vzz_1e21_V_per_m2": 6.68, "asymmetry": 0.51, "isotope": "35Cl", "quadrupole_coupling_size_MHz": 13.2, "highest_NQR_line_MHz": 6.88}, "Cl3": {"Vzz_1e21_V_per_m2": 2.45, "asymmetry": 0.08, "isotope": "35Cl", "quadrupole_coupling_size_MHz": 4.84, "highest_NQR_line_MHz": 2.42}}}, "structure": {"cell": {"a": 6.379, "b": 6.727, "c": 8.389, "beta": 108.98}, "sites": [["K", "2e", 0.2306, 0.25, 0.053], ["Ca", "2e", 0.2276, 0.25, 0.5562], ["Cu", "2e", 0.7657, 0.25, 0.6789], ["Cl", "2e", 0.5435, 0.25, 0.4056], ["Cl", "2e", 0.5733, 0.25, 0.861], ["Cl", "4f", 0.0198, 0.5077, 0.7175]], "relaxed_in": "r²SCAN+rVV10", "starting_structure": "a calculated one from the Alexandria database"}, "ground_state": {"method": "r²SCAN+rVV10", "program": "dft", "energy_above_hull_meV_per_atom": 44, "magnetic_order": "none"}, "notes_on_the_results": {"notes": ["By Löwdin's projections, Cu's d orbitals hold 9.87 electrons, and dxy + dx²−y² − (dxz + dyz)/2 − dz² is +0.02, with z along the axis of Vzz. These counts move charge from anions to cations, so they compare only between sites with like neighbours, and to about 0.03 electron. A positive imbalance makes Vzz more positive, but uneven p orbitals, which aren't counted, often outweigh it.", "Where the asymmetry is near 1, Vzz's sign and axis say little."]}, "run_times": {"this_property": ["r²SCAN+rVV10 single point with electric field gradients (14 atoms, 120 k-points): 14 s on 16 vCPUs (Intel Xeon).", "r²SCAN+rVV10 single point (14 atoms, 120 k-points): 12 s on 16 vCPUs (Intel Xeon).", "Together these used 6.9 vCPU-minutes."]}}